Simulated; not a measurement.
{"material": "amorphous Hf₄₈Al₄₀Zr₁₂ oxide", "family": "amorphous high-κ oxides", "design": {"base": "Hf", "second": "Al", "second_percent": 40, "third": "Zr", "third_percent": 12, "fourth": null, "fourth_percent": 0, "nitrogen": 0}, "nominal_atomic_percent": {"Al": 14.29, "Hf": 17.14, "O": 64.29, "Zr": 4.29}, "method": "One cell of this glass, which learned potentials quenched from the melt and DFT then relaxed. One cell's values scatter about the glass's. Springs kept the hot anions from pairing. So fast a quench leaves more disorder than a real glass has, and the composition may really crystallise or unmix. VASP then calculated the cells in r²SCAN+rVV10 at one k-point, without spin. A cell counts as relaxed if no force is over 0.15 eV/Å. A learned potential proposes how the ions follow a strain or a field, and directions in which it slides are pinned. That can leave one cell's modulus a fifth too high. The moduli are Voigt's averages, an upper bound. Neighbours are counted within 1.32 times the cation's usual distance to its three nearest anions, and their means are over the cations. The mean bond length averages each kind of bond's median. The formation energy is from the elements' crystals and molecules, whose runs had their own cutoff and k-meshes, with no correction. The electrons' responses are plain r²SCAN's. The spectrum is of independent electrons on a finer mesh, with the empty bands raised by HSE06's shift. Tauc's line is fitted where α is 30,000 to 200,000 per cm, and no gap is given where it ends well below the cells' lowest transitions. The index is at 633 nm, from ε∞ in a finite field, with that spectrum's dispersion.", "check_against_measurements": {"summary": "Against measurements on dense films and bulk glasses of oxides and oxynitrides, this method's mean error, and its root-mean-square error in a change, were: density 1% low and 5% (45 cases); Young's modulus 18% low and 21% (29 cases); index 1% high and 3% (34 cases); dielectric constant κ 3% low and 37% (76 cases); Tauc gap 13% low and 23% (31 cases, and 1 with no value). Over amorphous materials of all sorts, they were 1% high and 2% for 50 bond lengths, and 1% high and 13% for 53 coordination numbers. No formation energy or thermal conductivity was compared.", "properties": {"density": {"bar": "met", "least_change_taken_as_resolved": "12%"}, "Young's modulus": {"bar": "missed, with an error in a change of 21% (23% among films), against a bar of 11% and 64% for predicting no change", "least_change_taken_as_resolved": "26%"}, "refractive index": {"bar": "missed, with an error in a change of 4.1% among films, against a bar of 3.5% and 19% for predicting no change", "least_change_taken_as_resolved": "7%"}, "dielectric constant κ": {"bar": "missed, with an error in a change of 37% (45% among films), against a bar of 15% and 90% for predicting no change", "least_change_taken_as_resolved": "57%"}, "Tauc gap": {"bar": "missed, with an error in a change of 23%, against a bar of 9% and 39% for predicting no change", "least_change_taken_as_resolved": "26%"}, "mean bond length": {"bar": "missed, with an error in a change of 2.7% among films, against a bar of 2% and 22% for predicting no change", "least_change_taken_as_resolved": "4%"}, "mean coordination number": {"bar": "missed, with an error in a change of 13% (15% among films), against a bar of 10% and 69% for predicting no change", "least_change_taken_as_resolved": "17%"}}}, "atoms_in_the_cell": {"Al": 14, "Hf": 17, "O": 63, "Zr": 4}, "density_g_per_cm3": 6.955, "youngs_modulus_gpa": 157.235, "mean_coordination": 5.829, "mean_bond_length_angstrom": 2.019, "formation_energy_ev_per_atom": -3.537, "bulk_modulus_gpa": 139.471, "shear_modulus_gpa": 59.917, "failures": [], "structure_from_the_learned_potential": {"cubic_cell_side_angstrom": 10.462, "positions_angstrom": {"Al": [[4.798, 4.44, 4.16], [9.25, 5.355, 8.085], [7.987, 3.208, 9.446], [4.569, 1.544, 7.541], [4.653, 1.58, 0.674], [3.743, 4.977, 1.083], [6.931, 9.574, 5.34], [2.706, 2.727, 2.583], [8.922, 1.17, 0.769], [8.4, 8.27, 7.623], [8.329, 8.565, 0.133], [4.891, 3.597, 9.288], [7.209, 3.113, 2.596], [9.707, 0.546, 6.565]], "Hf": [[0.031, 4.217, 1.145], [9.732, 8.828, 3.992], [7.332, 3.272, 6.039], [6.782, 0.33, 8.477], [4.086, 7.653, 3.974], [1.19, 7.317, 1.207], [4.19, 8.491, 0.946], [3.913, 8.492, 7.606], [0.97, 7.854, 6.636], [1.987, 2.84, 5.92], [1.643, 5.566, 8.896], [9.828, 5.486, 4.174], [10.001, 2.214, 3.949], [3.699, 0.172, 4.813], [6.855, 6.461, 2.179], [3.901, 5.104, 6.856], [1.554, 0.097, 2.086]], "O": [[7.582, 9.004, 9.032], [2.01, 4.177, 7.392], [3.043, 7.108, 2.16], [0.449, 1.617, 5.811], [10.204, 5.094, 9.646], [5.063, 1.531, 9.342], [1.731, 7.323, 9.74], [3.722, 3.629, 5.297], [8.343, 5.115, 5.509], [0.641, 3.934, 4.7], [6.352, 3.378, 4.176], [10.076, 8.378, 8.041], [7.754, 1.462, 9.758], [2.526, 1.631, 3.97], [5.685, 8.275, 5.184], [2.104, 9.284, 7.955], [6.539, 4.268, 9.438], [5.671, 0.29, 4.503], [0.198, 6.044, 7.324], [4.996, 6.259, 0.82], [8.025, 9.989, 1.085], [0.145, 0.515, 0.58], [3.182, 1.197, 6.501], [1.987, 4.987, 0.512], [10.396, 9.513, 5.749], [7.371, 7.131, 0.331], [8.445, 6.986, 3.366], [8.082, 8.01, 5.911], [3.055, 1.42, 1.444], [8.289, 1.63, 2.459], [7.88, 6.518, 8.068], [4.241, 3.228, 7.746], [7.912, 10.226, 6.814], [5.617, 8.301, 2.471], [0.118, 5.906, 2.204], [0.7, 8.671, 2.59], [0.967, 2.792, 2.201], [4.708, 8.158, 9.488], [10.024, 8.289, 0.202], [4.243, 3.399, 0.399], [3.138, 8.775, 5.577], [5.344, 6.925, 7.357], [4.105, 5.307, 9.032], [8.565, 3.72, 7.842], [2.647, 6.778, 7.364], [7.907, 9.7, 3.878], [5.912, 1.939, 1.922], [10.154, 0.52, 8.278], [3.655, 6.054, 5.028], [9.135, 3.014, 0.332], [8.572, 1.866, 5.347], [5.885, 4.736, 6.342], [6.366, 1.895, 7.156], [10.462, 0.35, 3.401], [3.689, 4.201, 2.726], [2.282, 9.325, 0.588], [0.338, 7.159, 4.821], [5.732, 5.999, 3.853], [5.163, 10.265, 0.889], [6.98, 4.605, 1.738], [5.07, 10.162, 7.441], [9.124, 3.896, 2.996], [3.301, 9.579, 3.118]], "Zr": [[0.647, 9.628, 9.381], [6.712, 6.513, 5.72], [6.574, 0.062, 2.463], [5.973, 6.388, 9.333]]}}, "structure_relaxed_by_dft": {"cubic_cell_side_angstrom": 10.454, "positions_angstrom": {"Al": [[4.813, 4.42, 4.153], [9.245, 5.357, 8.077], [7.976, 3.206, 9.45], [4.569, 1.55, 7.526], [4.649, 1.589, 0.681], [3.735, 4.983, 1.092], [6.917, 9.577, 5.336], [2.702, 2.726, 2.582], [8.915, 1.164, 0.768], [8.403, 8.279, 7.607], [8.321, 8.557, 0.128], [4.876, 3.594, 9.282], [7.228, 3.116, 2.586], [9.693, 0.55, 6.561]], "Hf": [[0.027, 4.213, 1.147], [9.719, 8.817, 3.992], [7.332, 3.274, 6.04], [6.761, 0.324, 8.479], [4.068, 7.643, 3.963], [1.178, 7.309, 1.206], [4.182, 8.495, 0.943], [3.921, 8.468, 7.596], [0.984, 7.853, 6.624], [1.986, 2.844, 5.915], [1.649, 5.558, 8.893], [9.837, 5.476, 4.178], [9.993, 2.2, 3.946], [3.686, 0.173, 4.811], [6.839, 6.459, 2.176], [3.902, 5.107, 6.841], [1.54, 0.095, 2.083]], "O": [[7.579, 8.995, 9.021], [2.014, 4.181, 7.385], [3.042, 7.095, 2.15], [0.446, 1.617, 5.805], [10.188, 5.094, 9.646], [5.044, 1.538, 9.337], [1.733, 7.322, 9.727], [3.723, 3.625, 5.283], [8.35, 5.106, 5.515], [0.655, 3.931, 4.683], [6.37, 3.379, 4.161], [10.079, 8.37, 8.035], [7.734, 1.461, 9.755], [2.521, 1.633, 3.972], [5.672, 8.275, 5.191], [2.119, 9.281, 7.95], [6.526, 4.27, 9.423], [5.66, 0.3, 4.502], [0.205, 6.044, 7.32], [4.993, 6.256, 0.823], [8.017, 9.979, 1.083], [0.144, 0.512, 0.584], [3.178, 1.197, 6.497], [1.977, 4.98, 0.52], [10.385, 9.51, 5.748], [7.367, 7.123, 0.329], [8.419, 6.961, 3.376], [8.09, 8.004, 5.895], [3.057, 1.41, 1.455], [8.296, 1.621, 2.465], [7.874, 6.521, 8.053], [4.256, 3.238, 7.724], [7.899, 10.203, 6.816], [5.618, 8.298, 2.466], [0.106, 5.902, 2.212], [0.708, 8.659, 2.596], [0.962, 2.777, 2.201], [4.713, 8.155, 9.475], [10.017, 8.281, 0.203], [4.229, 3.401, 0.404], [3.116, 8.765, 5.569], [5.338, 6.897, 7.343], [4.089, 5.304, 9.031], [8.557, 3.72, 7.846], [2.652, 6.774, 7.367], [7.895, 9.688, 3.875], [5.925, 1.94, 1.913], [10.135, 0.521, 8.278], [3.625, 6.06, 5.03], [9.124, 3.002, 0.344], [8.561, 1.849, 5.354], [5.88, 4.726, 6.294], [6.372, 1.892, 7.155], [0.002, 0.338, 3.409], [3.691, 4.195, 2.728], [2.278, 9.307, 0.594], [0.333, 7.158, 4.818], [5.703, 6.001, 3.844], [5.151, 10.263, 0.876], [6.994, 4.606, 1.723], [5.058, 10.158, 7.438], [9.108, 3.889, 3.004], [3.311, 9.567, 3.111]], "Zr": [[0.659, 9.62, 9.367], [6.722, 6.513, 5.697], [6.563, 0.055, 2.464], [5.97, 6.384, 9.324]]}}, "run_times": ["melt and quench on the learned potential PET-MAD-S 1.6 (with VASP's single points, to correct its pressure), 6 runs (98 to 101 atoms): 3,508 to 4,659 s each on 4 vCPUs (Intel Xeon).", "r²SCAN+rVV10 relaxation in VASP, 6 runs (98 to 101 atoms): 358 to 732 s each on 16 vCPUs (AMD EPYC).", "r²SCAN response to a field in VASP, 4 runs (98 to 101 atoms): 761 to 1,498 s each on 16 vCPUs (AMD EPYC, Intel Xeon).", "r²SCAN+rVV10 force constants in VASP, 4 runs (98 to 101 atoms): 578 to 878 s each on 16 vCPUs (AMD EPYC, Intel Xeon).", "r²SCAN+rVV10 elastic constants in VASP, 6 runs (98 to 101 atoms): 731 to 1,139 s each on 16 vCPUs (AMD EPYC, Intel Xeon).", "HSE06 levels in VASP, 4 runs (98 to 101 atoms): 125 to 200 s each on 16 vCPUs (AMD EPYC, Intel Xeon).", "r²SCAN optical spectrum in VASP, 4 runs (98 to 101 atoms): 438 to 824 s each on 16 vCPUs (AMD EPYC, Intel Xeon)."]}